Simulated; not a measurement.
{"formula": "TlGe2Se4", "space_group": "Cm", "property": "electric field gradients and quadrupole couplings", "method": {"name": "r²SCAN+rVV10", "program": "dft", "known_error": "In our tests on 74 crystals, 83 quadrupole couplings of various elements lay typically 10% from the measured ones, and within 25% four times in five, though small ones can be far off."}, "notes": ["The gradients are for atoms at rest. Vzz is the tensor's principal value of largest size. A coupling is the size of eQVzz/h, for the isotope's tabulated quadrupole moment Q (Stone, IAEA, INDC(NDS)-0833, 2021). A site's number counts its element's sites in the structure's order.", "Spin–orbit coupling is left out, which can move the gradients at and beside Tl. In our tests it moved some heavy elements' by next to nothing, and Bi's in Bi₂Se₃ by over half.", "We haven't compared a gradient at Tl with measurement, so the known error doesn't cover it.", "The remaining notes are on the crystal's structure and ground state.", "The gap in r²SCAN+rVV10 is typically 20 to 30% too narrow, by our tests."], "values": {"sites": {"Tl": {"Vzz_1e21_V_per_m2": 15.0, "asymmetry": 0.72}, "Ge1": {"Vzz_1e21_V_per_m2": 3.0, "asymmetry": 0.36, "Vzz_axis": "along b", "isotope": "73Ge", "quadrupole_coupling_size_MHz": 14.2, "highest_NQR_line_MHz": 2.35}, "Ge2": {"Vzz_1e21_V_per_m2": 13.8, "asymmetry": 0.78, "Vzz_axis": "along b", "isotope": "73Ge", "quadrupole_coupling_size_MHz": 65.4, "highest_NQR_line_MHz": 10.4}, "Ge3": {"Vzz_1e21_V_per_m2": -5.4, "asymmetry": 0.35, "Vzz_axis": "towards a neighbouring Se", "isotope": "73Ge", "quadrupole_coupling_size_MHz": 25.6, "highest_NQR_line_MHz": 4.22}, "Se1": {"Vzz_1e21_V_per_m2": -32.3, "asymmetry": 0.72}, "Se2": {"Vzz_1e21_V_per_m2": -30.2, "asymmetry": 0.74}, "Se3": {"Vzz_1e21_V_per_m2": 34.5, "asymmetry": 0.29}, "Se4": {"Vzz_1e21_V_per_m2": -37.6, "asymmetry": 0.5}, "Se5": {"Vzz_1e21_V_per_m2": -40.5, "asymmetry": 0.37}}}, "structure": {"cell": {"a": 6.355, "b": 18.027, "c": 6.99, "beta": 96.86}, "sites": [["Tl", "4b", 0, 0.1533, 0], ["Ge", "2a", 0.4216, 0, 0.5516], ["Ge", "2a", 0.4909, 0, 0.0624], ["Ge", "4b", 0.492, 0.1913, 0.3908], ["Se", "2a", 0.1957, 0, 0.2638], ["Se", "2a", 0.1982, 0, 0.7934], ["Se", "4b", 0.0031, 0.332, 0.0676], ["Se", "4b", 0.1471, 0.1938, 0.5018], ["Se", "4b", 0.1763, 0.4024, 0.5827]], "relaxed_in": "r²SCAN+rVV10", "starting_structure": "a guess, made by putting other elements into another crystal's structure, and relaxing or resizing it with learned potentials"}, "ground_state": {"method": "r²SCAN+rVV10", "program": "dft", "energy_above_hull_meV_per_atom": 3, "magnetic_order": "none"}, "notes_on_the_results": {"notes": ["By Löwdin's projections, Ge1's p orbital along the axis of Vzz holds 0.76 electrons, and the two across it 0.76 each on average; Ge2's p orbital along the axis of Vzz holds 0.57 electrons, and the two across it 0.70 each on average; Ge3's p orbital along the axis of Vzz holds 0.78 electrons, and the two across it 0.74 each on average. These counts move charge from anions to cations, so they compare only between sites with like neighbours, and to about 0.03 electron. In our tests an imbalance of under 0.2 electron followed the gradient poorly."]}, "run_times": {"this_property": ["r²SCAN+rVV10 single point with electric field gradients (14 atoms, 108 k-points): 34 s on 16 vCPUs (Intel Xeon).", "r²SCAN+rVV10 single point (14 atoms, 108 k-points): 46 s on 16 vCPUs (Intel Xeon).", "Together these used 21 vCPU-minutes."]}}